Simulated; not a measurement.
{"formula": "Y3BiO3", "space_group": "C2/m", "property": "spin–orbit splittings at the band edges", "method": {"name": "r²SCAN with spin–orbit coupling", "program": "dft", "known_error": "In our tests on 11 semiconductors with no atom heavier than tellurium, r²SCAN's split-off energies were typically 5% under the measured ones (in Carrier and Wei, arXiv:cond-mat/0403409), while its gaps are usually too narrow, and its spin splittings have had only one test against measurement (Sakano et al., arXiv:1205.3005)."}, "notes": ["The bands, and so the gap, were made self-consistent with spin–orbit coupling, with no atom moved.", "The crystal has an inversion, which with time reversal keeps every level twofold, so no band's spins are split.", "Coordinates of k are in the reciprocal axes of the conventional cell."], "caution": "Some of these results are doubtful; see the notes after them.", "values": {"r²SCAN_gap_without_the_coupling_eV": 0.48, "r²SCAN_gap_with_the_coupling_eV": 0.46, "valence_top_at": "near k = (0.17, 0, 0.25)", "conduction_bottom_at": "near k = (1, 0.33, 0)", "valence_spin_splitting_meV": 0, "valence_spin_splitting_coefficient_α_eV_Å": 0, "conduction_spin_splitting_meV": 0, "conduction_spin_splitting_coefficient_α_eV_Å": 0}, "structure": {"cell": {"a": 13.114, "b": 3.897, "c": 11.737, "beta": 118.43}, "sites": [["Y", "4i", 0.1221, 0, 0.4403], ["Y", "4i", 0.1291, 0, 0.9038], ["Y", "4i", 0.3459, 0, 0.795], ["Bi", "4i", 0.3815, 0, 0.3197], ["O", "4i", 0.0623, 0, 0.1911], ["O", "4i", 0.3108, 0, 0.5922], ["O", "4i", 0.3374, 0, 0.9857]], "relaxed_in": "r²SCAN", "starting_structure": "a guess, made by putting other elements into another crystal's structure, and relaxing or resizing it with learned potentials"}, "ground_state": {"method": "r²SCAN", "program": "dft", "energy_above_hull_meV_per_atom": 36, "magnetic_order": "none"}, "notes_on_the_results": {"notes": ["In so narrow a gap the coupling may have inverted the bands, which this calculation doesn't check.", "Without the coupling, neither edge is a threefold level that lies clear of the other bands, so no split-off energy is given.", "The remaining notes are on the crystal's structure and ground state.", "In r²SCAN, a gap as narrow as this crystal's is often half the real one, or less."]}, "run_times": {"this_property": ["r²SCAN+SOC single point with band energies (14 atoms, 81 k-points, with a search for the band edges over many further k-points): 17 s on 16 vCPUs (AMD EPYC)."]}}